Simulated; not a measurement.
{"material": "amorphous Ta₇₁N₂₉", "nominal_atomic_percent": {"N": 29.0, "Ta": 71.0}, "how_its_cells_were_made": "The learned potential PET-MAD-S 1.6 cooled 6 melts of about 100 atoms (starting temperature 4400 to 4500 K) at 98 to 880 K/ps, with its pressure corrected to DFT's, to 45% of their starting temperature, and then to 300 K in a few ps. VASP, in r²SCAN at one k-point, without spin, then relaxed each glass's atoms and volume at 0 K. Springs keep nitrogen atoms from pairing while a cell is hot, so a real melt might lose that nitrogen as gas. So fast a quench leaves more disorder than a real glass has, and the composition may really crystallise or unmix.", "cells": 6, "density": {"method": "The volume that VASP's r²SCAN gave after the learned potential's quench.", "known_error": "Against 31 measured amorphous metals it was 3% high on average, and its root-mean-square error in a change was 9%.", "g_per_cm3": 15.0}, "resistivity": {"method": "Calculated by the Kubo–Greenwood formula, in r²SCAN without spin, by our plane-wave PAW DFT code, at 500 eV on a shifted 3×3×3 mesh. The formula's delta function is broadened to a half-width of 0.1 eV at 1/e of its height. The cells' conductivities are averaged over the axes and then over the cells. The structure is VASP's relaxed one, with no thermal motion, so the temperature enters only by the Fermi function. Spin–orbit coupling, localisation beyond the cell, and a real sample's impurities, voids and surfaces are left out.", "known_error": "It narrowly missed our bar on 93 measured amorphous metals with under 40% of Mn, Fe and Co. It was about 10% low on average, and the root-mean-square error of the logarithm was 26% (32% among films), against 53% for one constant. By a split made afterwards, the 71 that are based on transition metals give 21% against 28%, with 83% of clearly different pairs in the right order, where our bar is 85%. All ten that measure over 300 µΩ cm came out at 0.4 to 0.7 of that. Only one of the 93 held nitrogen, and none was a boride or phosphide of an early transition metal.", "numerical_tests": "In tests on other cells, a 4×4×4 mesh moved seven resistivities by −2 to +7%. In PBEsol, 200 atoms moved three glasses' by about 1%, and raised a better conductor's by 19%. Our own sum on VASP's matrix elements agreed within 3% in three cells, in r²SCAN and PBEsol.", "cautions": ["Some of these results are doubtful; see the notes after them."], "at_300_k_microohm_cm": 217.0, "its_standard_error_over_the_cells": 4.0, "by_cell_microohm_cm": {"1": 212.0, "2": 231.0, "3": 227.0, "4": 211.0, "5": 210.0, "6": 211.0}, "at_other_broadenings_microohm_cm": {"0.05 eV": 234.0, "0.2 eV": 206.0, "0.4 eV": 194.0}, "notes_on_the_results": {"cautions": ["In cell 5, Bragg reflections are stronger than in most of our glasses, and such partial order can lower the resistivity.", "In cells 2 and 3, the program found no broadening at which the conductivity is level at 300 K.", "The ten checked alloys that were calculated at over 200 µΩ cm came out at 0.5 to 1.4 of their measured values, and mostly too low."]}}, "thermal_conductivity": {"method": "The electrons' part is from the same Kubo–Greenwood sums, in r²SCAN without spin, by our plane-wave PAW DFT code. The vibrations' part is by the harmonic theory of Allen and Feldman, in r²SCAN without spin, by our plane-wave PAW DFT code. That relaxed the atoms of cells 1 and 2 again, and found the force constants by perturbation theory, at 500 eV and Γ with the levels smeared by 0.2 eV. They were interpolated to 4×4×4 wavevectors, and the theory's delta function was given a standard deviation of 0.53 meV. The structure is frozen at every temperature. Anharmonicity and the long free paths of sound waves are left out.", "known_error": "It failed our check on 17 totals from laboratories, with a root-mean-square error of the logarithm of 44%, against 42% for a guess from one resistivity for all. Without one paper's three Fe–Sn films, whose values are indirect, those are 27 and 39%. By a split made afterwards, the seven non-magnetic ones, all bulk glasses of Zr or Pd, give 9 and 15%, but are too few to judge by. The electrons' part has the resistivity's error. In five non-magnetic glasses the vibrations' part was 0.4 to 0.8 of what the measured total leaves after the Wiedemann–Franz law. Only room temperature was compared.", "total_at_300_k_w_per_m_k": 3.99, "electrons_part_at_300_k_w_per_m_k": 3.47, "their_lorenz_number_v2_per_k2": 2.51e-08, "vibrations_part_at_300_k_w_per_m_k": 0.51, "total_by_temperature_w_per_m_k": {"100 K": 1.54, "150 K": 2.16, "200 K": 2.77, "250 K": 3.37, "300 K": 3.99, "400 K": 5.21, "500 K": 6.45, "600 K": 7.71}}, "thermopower": {"method": "The same Kubo–Greenwood sums, in r²SCAN without spin, by our plane-wave PAW DFT code.", "known_error": "It isn't converged in the mesh or the broadening, and halving or doubling that flipped its sign in about a third of 270 alloys. In three papers' nine glasses, eight of them based on Ca or Ga, its sign was right, and its root-mean-square error was 4 µV/K, against 6 for guessing zero. It didn't follow their changes with composition.", "at_300_k_microvolt_per_k": -3.5, "its_standard_error_over_the_cells": 1.0, "at_other_broadenings_microvolt_per_k": {"0.05 eV": -7.6, "0.2 eV": -0.6}}, "density_of_states": {"method": "Our sums over the same levels, in r²SCAN without spin, by our plane-wave PAW DFT code, each broadened by exp(−x²/s²) with s = 0.15 eV, and counting both spins.", "known_error": "It wasn't checked against measurements. A measured Sommerfeld coefficient is larger than the bare one, by the electrons' coupling to vibrations and spins.", "at_the_fermi_level_per_ev_and_atom": 0.47, "bare_sommerfeld_coefficient_mj_per_k2_and_mole_of_atoms": 1.1, "by_depth_below_the_fermi_level_per_ev_and_atom": {"0.5 eV": 0.57, "1 eV": 0.67, "1.5 eV": 0.75, "2 eV": 0.78, "2.5 eV": 0.74, "3 eV": 0.64, "3.5 eV": 0.48, "4 eV": 0.28, "4.5 eV": 0.26, "5 eV": 0.36, "5.5 eV": 0.49, "6 eV": 0.65, "6.5 eV": 0.59, "7 eV": 0.54, "7.5 eV": 0.49, "8 eV": 0.32}}, "thermodynamics": {"method": "Our harmonic sums over the modes of cells 1 and 2, in r²SCAN without spin, by our plane-wave PAW DFT code, at constant volume and with no part for electrons or spins.", "known_error": "They weren't checked against measurements. They leave out anharmonicity, expansion, the glass transition and the configurational entropy.", "heat_capacity_j_per_g_k": {"100 K": 0.102, "150 K": 0.127, "200 K": 0.143, "250 K": 0.154, "300 K": 0.162, "400 K": 0.172, "500 K": 0.177, "600 K": 0.18}, "vibrational_entropy_at_300_k_j_per_k_and_mole_of_atoms": 29.9, "zero_point_energy_mev_per_atom": 45.5}, "notes_on_the_results": {"remarks": ["1 of the 6 melts showed Bragg peaks at first, and ended amorphous only when cooled again, faster."]}, "run_times": ["r²SCAN ground state and Kubo–Greenwood sums in our DFT code, 6 runs (100 atoms): 198 to 259 s each on 16 vCPUs (AMD EPYC).", "r²SCAN relaxation, perturbation theory and Allen–Feldman sums in our DFT code, 2 runs (100 atoms): 547 to 563 s each on 16 vCPUs (AMD EPYC)."]}